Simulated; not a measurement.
{"formula": "NpCoGe", "space_group": "P-1", "property": "orbital make-up of the electronic states", "method": {"name": "r²SCAN, with Löwdin's projections of the states", "program": "our DFT code", "known_error": "In our tests on 61 crystals, our DFT code and VASP agreed within 0.05 eV on a centre and 1 point on a share nine times in ten, but another choice of orbitals often changes a share by 10 to 60% of itself, and typically moves a centre by 0.1 eV, or by 0.3 for an early metal's d and 0.7 for a metal's p."}, "notes": ["Our DFT code projects the states on free atoms' orbitals, made orthogonal by Löwdin's method, and our own script averages over energy, so counts and shares are approximate.", "A shell's centre is the mean energy of the middle 80% of its filled states, over all its element's atoms, and its marks are the means around their 10% and 90% points. Its count includes its share of the bonds, so a formally empty shell has one too.", "Energies are from the Fermi level, and states are counted down to −12 eV, or −17 for Np 6d, Ge 4s and Ge 4p. A shell may have gaps between its marks, so its centre is a mean and needn't be a level. Weight in a distant band can pull a mark far out, and the centre too.", "In reality the 5f states of Np are much changed by spin–orbit coupling and by correlation, which are left out, so their figures are only a rough guide.", "Densities of states are of both spins, and are converged to about 5%, except beside narrow peaks and in dips. Those at the Fermi level are averaged over about 0.1 eV, so beside a steep edge they take in its tail.", "The rest of the states lies in shells that aren't named, such as most elements' outer s, or in no orbital, as between the atoms. Most metals' empty p shells aren't projected on, so their neighbours' counts and shares take in part of that weight.", "The d shell of Np is wide enough to take in part of the neighbours' states, so its weight in the filled states and at the Fermi level can be too high.", "The remaining notes are on the crystal's structure and ground state.", "The crystal's structure is within 0.1 Å of space group C2/m.", "r²SCAN puts the magnetic metals Cr, Fe and Co too low in energy beside many of their compounds, so one that has been made can seem unstable, most of all where that element is among its competing phases.", "A partly filled 5f shell has several states in r²SCAN, and a calculation can end in one that is up to 0.1 eV per atom above the lowest, with another gap and another ranking of the magnetic orders. In our tests, r²SCAN's volumes for metals with moments on uranium, plutonium or americium ran from 6% too small to 15% too large. An order of the 5f electrons can distort a crystal far more here than it really does: in our tests it strained a cubic one by 3.5%.", "The ground state's moments on neptunium are the spins alone, without the orbital moments that spin–orbit coupling brings. The real moments on neptunium, and their order, may be quite different, and in many such metals they vanish.", "DFT can miss strong correlation in the 5f bands of neptunium, so the real states at the Fermi level may be quite different.", "r²SCAN can give a metal moments that are too large, or that the real one lacks, and can choose the wrong order."], "structure": {"cell": {"a": 4.203, "b": 4.204, "c": 6.452, "alpha": 86.33, "beta": 86.67, "gamma": 89.74}, "sites": [["Np", "2i", 0.2233, 0.2207, 0.3092], ["Co", "2i", 0.2542, 0.7457, 0.9999], ["Ge", "2i", 0.2638, 0.2655, 0.8008]], "relaxed_in": "r²SCAN", "starting_structure": "a calculated one from the Alexandria database"}, "values": {"filled_shells": {"Np 6d": {"electrons_per_atom": 2.6, "centre_eV": -2.56, "lower_mark_eV": -7.5, "upper_mark_eV": -0.5}, "Np 5f": {"electrons_per_atom": 4.1, "centre_eV": -0.97, "lower_mark_eV": -1.8, "upper_mark_eV": -0.4}, "Co 3d": {"electrons_per_atom": 7.8, "centre_eV": -2.22, "lower_mark_eV": -3.8, "upper_mark_eV": -0.7}, "Ge 4s": {"electrons_per_atom": 1.3, "centre_eV": -8.96, "lower_mark_eV": -9.8, "upper_mark_eV": -5.8}, "Ge 4p": {"electrons_per_atom": 2.9, "centre_eV": -2.9, "lower_mark_eV": -4.8, "upper_mark_eV": -0.6}}, "states_at_the_fermi_level_per_eV_per_atom": 0.75, "mean_states_per_eV_per_atom_in_ranges_from_the_fermi_level": {"−1.5 to 0 eV": 1.71, "−0.3 to 0 eV": 0.79, "0 to 0.3 eV": 0.7, "0 to 1.5 eV": 1.12}, "shares_at_the_fermi_level_percent": {"Co 3d": 33, "Np 5f": 27, "Np 6d": 19, "Ge 4p": 16, "the rest": 4}, "states_at_the_fermi_level_per_eV_per_atom_of_its_element": {"Np 6d": 0.42, "Np 5f": 0.62, "Co 3d": 0.76, "Ge 4s": 0.009, "Ge 4p": 0.37}}, "ground_state": {"method": "r²SCAN", "program": "our DFT code", "energy_above_hull_meV_per_atom": 15, "magnetic_order": "ferrimagnetic"}, "notes_on_the_results": {"notes": ["Within 1.5 eV of the Fermi level the density of states, per eV and atom and averaged over about 0.1 eV, is highest (2.45) at +1.45 eV. Within 1.5 eV of the Fermi level it is lowest (0.52) at +0.45 eV.", "The remaining notes are on the crystal's structure and ground state.", "The crystal's relaxation began in space group Cmcm with 6 atoms in the primitive cell, and didn't keep that symmetry.", "The crystal lies 15 meV per atom above another structure of this formula, one built by analogy in space group Pnma."]}, "run_times": {"this_property": ["Our DFT code, r²SCAN single point with density of states (12 atoms, 294 k-points, 1,440-point k-mesh for the density of states, spin-polarised): 2.8 min on 16 vCPUs (AMD EPYC)."]}}